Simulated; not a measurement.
{"material": "amorphous Hf₀.₇Ge₀.₃O₁.₄₅N₀.₃₆ on 4H-SiC", "family": "amorphous insulators on GaN and silicon carbide", "design": {"channel": "4H-SiC", "host": "Hf", "guest": "Ge", "share": 0.3, "nitrogen": 0.2}, "what": "one periodic stack of amorphous Hf₀.₇Ge₀.₃O₁.₄₅N₀.₃₆ and 4H-SiC(0001), with two interfaces", "formula": "Hf26C120Ge11H24N16O62Si120", "method": "Quenched from the melt with the learned potential PET-MAD, and partly relaxed in r²SCAN with the channel's inner planes held. The barriers use this stack's line-up, HSE06 edges for the channel, and dielectric-dependent PBE0 edges for the vibrating glass. The channel is two mirrored halves, whose backs are capped with hydrogen and face each other across a gap.", "check_against_measurements": {"summary": "Barriers for holes were compared with 18 photoemission values from three groups, mostly of simple oxides on GaN. A change of insulator within one group's values was 0.63 eV off, against 1.03 eV for predicting no change, but among the metal oxides alone it was hardly better than predicting no change. Barriers for electrons failed the same check (1.6 eV off, no better than no change), and oxynitrides, the interface's own dipole and the other properties are unchecked.", "properties": {"barrier for holes": {"bar": "missed, with an error in a change of 0.63 eV, where 0.5 was allowed and predicting no change gives 1.03", "least_change_taken_as_resolved": "0.65 eV"}}, "failed": {"barrier for electrons": "an error in a change of 1.63 eV, against a bar of 0.50 and 1.60 for predicting no change"}}, "known_limit": "Against 12 measured cases on GaN and SiC, ten of this method's conduction edges were within about 0.8 eV, as often high as low. MgO's was about 3 eV too low, and that of an oxide of Al and Ti 1.5 eV too high. So a change in the barrier for electrons between insulators was no better than predicting none.", "caveats": ["By our own rule, a cell is partly crystallised if its cations' strongest Bragg peak is over half a perfect crystal's. Glassy ones have 0.15 to 0.4 of it, and some lie between.", "The hybrid's gaps of these glasses can miss those of real films by about 2 eV either way. Silica's is 9.9 eV against a measured 8.9 (Afanas'ev and Stesmans, 2000), and MgO's barriers on GaN are 2.3 eV for holes and 0.1 for electrons, against a measured 1.2 and 2.8 (Supardan and colleagues, 2019)."], "against_photoemission": "This very pair wasn't compared. In the check's HfO₂ on 4H-SiC, the insulator's conduction edge over the channel's valence edge is 0.23 eV above one group's measured value, and the barrier for holes is 0.57 eV above one group's measured value. Nitrogen moves the valence edge, and this design may miss by another amount.", "quench_ps": 13.8, "partly_crystallised": false, "strongest_bragg_peak_of_the_cations": 0.237, "barriers_ev": {"electrons": 0.269, "holes": 1.487}, "r2scan_gap_at_one_k_point_ev": 2.45, "largest_force_left_ev_angstrom": 0.253, "structure_from_learned_potential": {"lattice_angstrom": [[9.228, 5.328, 0.0], [-9.228, 5.328, 0.0], [0.0, 0.0, 44.684]], "sites_fractional": [["Si", 0.0007, 0.5047, 0.6149], ["Si", 0.1711, 0.8374, 0.6122], ["Si", 0.0103, 0.0017, 0.6155], ["Si", 0.1694, 0.3357, 0.615], ["Si", 0.3349, 0.6689, 0.6134], ["Si", 0.338, 0.1734, 0.6136], ["Si", 0.5047, 0.5063, 0.6132], ["Si", 0.6726, 0.8352, 0.6134], ["Si", 0.5088, 0.0059, 0.6129], ["Si", 0.6734, 0.3375, 0.6108], ["Si", 0.831, 0.6647, 0.6135], ["Si", 0.8393, 0.1707, 0.6129], ["C", 0.169, 0.6692, 0.5995], ["C", 0.3386, 0.0044, 0.5995], ["C", 0.1698, 0.1696, 0.5999], ["C", 0.3348, 0.5022, 0.5998], ["C", 0.5039, 0.8355, 0.6], ["C", 0.5041, 0.3378, 0.5993], ["C", 0.6698, 0.6704, 0.5984], ["C", 0.8413, 0.0021, 0.6005], ["C", 0.6723, 0.1696, 0.5979], ["C", 0.8378, 0.5035, 0.5983], ["C", 0.0019, 0.8336, 0.6001], ["C", 0.0046, 0.339, 0.6003], ["Si", 0.1666, 0.6667, 0.557], ["Si", 0.3342, 0.0008, 0.557], ["Si", 0.1667, 0.167, 0.5575], ["Si", 0.3332, 0.5001, 0.5573], ["Si", 0.5005, 0.8334, 0.5572], ["Si", 0.5002, 0.334, 0.557], ["Si", 0.6671, 0.6673, 0.5568], ["Si", 0.8353, 0.0002, 0.5576], ["Si", 0.6676, 0.167, 0.5564], ["Si", 0.8345, 0.5007, 0.5566], ["Si", 0.9999, 0.8335, 0.5573], ["Si", 0.0009, 0.3347, 0.5576], ["C", 0.1667, 0.5, 0.543], ["C", 0.3333, 0.8333, 0.543], ["C", 0.1667, 1.0, 0.543], ["C", 0.3333, 0.3333, 0.543], ["C", 0.5, 0.6667, 0.543], ["C", 0.5, 0.1667, 0.543], ["C", 0.6667, 0.5, 0.543], ["C", 0.8333, 0.8333, 0.543], ["C", 0.6667, 1.0, 0.543], ["C", 0.8333, 0.3333, 0.543], ["C", 0.0, 0.6667, 0.543], ["C", 0.0, 0.1667, 0.543], ["Si", 0.1667, 0.5, 0.5006], ["Si", 0.3333, 0.8333, 0.5006], ["Si", 0.1667, 1.0, 0.5006], ["Si", 0.3333, 0.3333, 0.5006], ["Si", 0.5, 0.6667, 0.5006], ["Si", 0.5, 0.1667, 0.5006], ["Si", 0.6667, 0.5, 0.5006], ["Si", 0.8333, 0.8333, 0.5006], ["Si", 0.6667, 1.0, 0.5006], ["Si", 0.8333, 0.3333, 0.5006], ["Si", 0.0, 0.6667, 0.5006], ["Si", 0.0, 0.1667, 0.5006], ["C", 0.1667, 0.6667, 0.4865], ["C", 0.3333, 0.0, 0.4865], ["C", 0.1667, 0.1667, 0.4865], ["C", 0.3333, 0.5, 0.4865], ["C", 0.5, 0.8333, 0.4865], ["C", 0.5, 0.3333, 0.4865], ["C", 0.6667, 0.6667, 0.4865], ["C", 0.8333, 0.0, 0.4865], ["C", 0.6667, 0.1667, 0.4865], ["C", 0.8333, 0.5, 0.4865], ["C", 0.0, 0.8333, 0.4865], ["C", 0.0, 0.3333, 0.4865], ["Si", 0.1667, 0.6667, 0.4442], ["Si", 0.3333, 0.0, 0.4442], ["Si", 0.1667, 0.1667, 0.4442], ["Si", 0.3333, 0.5, 0.4442], ["Si", 0.5, 0.8333, 0.4442], ["Si", 0.5, 0.3333, 0.4442], ["Si", 0.6667, 0.6667, 0.4442], ["Si", 0.8333, 0.0, 0.4442], ["Si", 0.6667, 0.1667, 0.4442], ["Si", 0.8333, 0.5, 0.4442], ["Si", 0.0, 0.8333, 0.4442], ["Si", 0.0, 0.3333, 0.4442], ["C", 1.0, 0.5, 0.4303], ["C", 0.1667, 0.8333, 0.4303], ["C", 0.0, 0.0, 0.4303], ["C", 0.1667, 0.3333, 0.4303], ["C", 0.3333, 0.6667, 0.4303], ["C", 0.3333, 0.1667, 0.4303], ["C", 0.5, 0.5, 0.4303], ["C", 0.6667, 0.8333, 0.4303], ["C", 0.5, 1.0, 0.4303], ["C", 0.6667, 0.3333, 0.4303], ["C", 0.8333, 0.6667, 0.4303], ["C", 0.8333, 0.1667, 0.4303], ["Si", 1.0, 0.5, 0.3879], ["Si", 0.1667, 0.8333, 0.3879], ["Si", 0.0, 0.0, 0.3879], ["Si", 0.1667, 0.3333, 0.3879], ["Si", 0.3333, 0.6667, 0.3879], ["Si", 0.3333, 0.1667, 0.3879], ["Si", 0.5, 0.5, 0.3879], ["Si", 0.6667, 0.8333, 0.3879], ["Si", 0.5, 1.0, 0.3879], ["Si", 0.6667, 0.3333, 0.3879], ["Si", 0.8333, 0.6667, 0.3879], ["Si", 0.8333, 0.1667, 0.3879], ["C", 0.1667, 0.6667, 0.3738], ["C", 0.3333, 0.0, 0.3738], ["C", 0.1667, 0.1667, 0.3738], ["C", 0.3333, 0.5, 0.3738], ["C", 0.5, 0.8333, 0.3738], ["C", 0.5, 0.3333, 0.3738], ["C", 0.6667, 0.6667, 0.3738], ["C", 0.8333, 0.0, 0.3738], ["C", 0.6667, 0.1667, 0.3738], ["C", 0.8333, 0.5, 0.3738], ["C", 0.0, 0.8333, 0.3738], ["C", 0.0, 0.3333, 0.3738], ["H", 0.1667, 0.6667, 0.3498], ["H", 0.3333, 0.0, 0.3498], ["H", 0.1667, 0.1667, 0.3498], ["H", 0.3333, 0.5, 0.3498], ["H", 0.5, 0.8333, 0.3498], ["H", 0.5, 0.3333, 0.3498], ["H", 0.6667, 0.6667, 0.3498], ["H", 0.8333, 0.0, 0.3498], ["H", 0.6667, 0.1667, 0.3498], ["H", 0.8333, 0.5, 0.3498], ["H", 0.0, 0.8333, 0.3498], ["H", 0.0, 0.3333, 0.3498], ["Si", 0.9988, 0.5061, 0.9982], ["Si", 0.1638, 0.837, 0.9995], ["Si", 0.9957, 0.0009, 0.999], ["Si", 0.1595, 0.3341, 0.0001], ["Si", 0.3305, 0.6699, 0.9998], ["Si", 0.3316, 0.1722, 0.0006], ["Si", 0.4966, 0.5043, 0.9981], ["Si", 0.6659, 0.8401, 0.0003], ["Si", 0.498, 0.0059, 0.0001], ["Si", 0.665, 0.3381, 0.9996], ["Si", 0.8309, 0.6697, 0.9987], ["Si", 0.8316, 0.171, 0.9984], ["C", 0.165, 0.6704, 0.0137], ["C", 0.3318, 0.0043, 0.0138], ["C", 0.1624, 0.1672, 0.0138], ["C", 0.3304, 0.5022, 0.0135], ["C", 0.4989, 0.8383, 0.0138], ["C", 0.4988, 0.339, 0.0136], ["C", 0.664, 0.6707, 0.0124], ["C", 0.8322, 0.0049, 0.0135], ["C", 0.6657, 0.1702, 0.0135], ["C", 0.8316, 0.5041, 0.0134], ["C", 0.9965, 0.8359, 0.0137], ["C", 0.9948, 0.3369, 0.0137], ["Si", 0.166, 0.6668, 0.056], ["Si", 0.3331, 0.0006, 0.0562], ["Si", 0.1656, 0.1663, 0.0562], ["Si", 0.3329, 0.5003, 0.0559], ["Si", 0.4999, 0.8343, 0.0563], ["Si", 0.4999, 0.3347, 0.056], ["Si", 0.6661, 0.6671, 0.0557], ["Si", 0.8335, 0.0012, 0.0561], ["Si", 0.667, 0.1674, 0.056], ["Si", 0.8334, 0.5008, 0.0558], ["Si", 0.9993, 0.8337, 0.056], ["Si", 0.9987, 0.334, 0.0559], ["C", 0.1667, 0.5, 0.0703], ["C", 0.3333, 0.8333, 0.0703], ["C", 0.1667, 1.0, 0.0703], ["C", 0.3333, 0.3333, 0.0703], ["C", 0.5, 0.6667, 0.0703], ["C", 0.5, 0.1667, 0.0703], ["C", 0.6667, 0.5, 0.0703], ["C", 0.8333, 0.8333, 0.0703], ["C", 0.6667, 1.0, 0.0703], ["C", 0.8333, 0.3333, 0.0703], ["C", 0.0, 0.6667, 0.0703], ["C", 0.0, 0.1667, 0.0703], ["Si", 0.1667, 0.5, 0.1127], ["Si", 0.3333, 0.8333, 0.1127], ["Si", 0.1667, 1.0, 0.1127], ["Si", 0.3333, 0.3333, 0.1127], ["Si", 0.5, 0.6667, 0.1127], ["Si", 0.5, 0.1667, 0.1127], ["Si", 0.6667, 0.5, 0.1127], ["Si", 0.8333, 0.8333, 0.1127], ["Si", 0.6667, 1.0, 0.1127], ["Si", 0.8333, 0.3333, 0.1127], ["Si", 0.0, 0.6667, 0.1127], ["Si", 0.0, 0.1667, 0.1127], ["C", 0.1667, 0.6667, 0.1268], ["C", 0.3333, 0.0, 0.1268], ["C", 0.1667, 0.1667, 0.1268], ["C", 0.3333, 0.5, 0.1268], ["C", 0.5, 0.8333, 0.1268], ["C", 0.5, 0.3333, 0.1268], ["C", 0.6667, 0.6667, 0.1268], ["C", 0.8333, 0.0, 0.1268], ["C", 0.6667, 0.1667, 0.1268], ["C", 0.8333, 0.5, 0.1268], ["C", 0.0, 0.8333, 0.1268], ["C", 0.0, 0.3333, 0.1268], ["Si", 0.1667, 0.6667, 0.1691], ["Si", 0.3333, 0.0, 0.1691], ["Si", 0.1667, 0.1667, 0.1691], ["Si", 0.3333, 0.5, 0.1691], ["Si", 0.5, 0.8333, 0.1691], ["Si", 0.5, 0.3333, 0.1691], ["Si", 0.6667, 0.6667, 0.1691], ["Si", 0.8333, 0.0, 0.1691], ["Si", 0.6667, 0.1667, 0.1691], ["Si", 0.8333, 0.5, 0.1691], ["Si", 0.0, 0.8333, 0.1691], ["Si", 0.0, 0.3333, 0.1691], ["C", 1.0, 0.5, 0.183], ["C", 0.1667, 0.8333, 0.183], ["C", 0.0, 0.0, 0.183], ["C", 0.1667, 0.3333, 0.183], ["C", 0.3333, 0.6667, 0.183], ["C", 0.3333, 0.1667, 0.183], ["C", 0.5, 0.5, 0.183], ["C", 0.6667, 0.8333, 0.183], ["C", 0.5, 1.0, 0.183], ["C", 0.6667, 0.3333, 0.183], ["C", 0.8333, 0.6667, 0.183], ["C", 0.8333, 0.1667, 0.183], ["Si", 1.0, 0.5, 0.2254], ["Si", 0.1667, 0.8333, 0.2254], ["Si", 0.0, 0.0, 0.2254], ["Si", 0.1667, 0.3333, 0.2254], ["Si", 0.3333, 0.6667, 0.2254], ["Si", 0.3333, 0.1667, 0.2254], ["Si", 0.5, 0.5, 0.2254], ["Si", 0.6667, 0.8333, 0.2254], ["Si", 0.5, 1.0, 0.2254], ["Si", 0.6667, 0.3333, 0.2254], ["Si", 0.8333, 0.6667, 0.2254], ["Si", 0.8333, 0.1667, 0.2254], ["C", 0.1667, 0.6667, 0.2395], ["C", 0.3333, 0.0, 0.2395], ["C", 0.1667, 0.1667, 0.2395], ["C", 0.3333, 0.5, 0.2395], ["C", 0.5, 0.8333, 0.2395], ["C", 0.5, 0.3333, 0.2395], ["C", 0.6667, 0.6667, 0.2395], ["C", 0.8333, 0.0, 0.2395], ["C", 0.6667, 0.1667, 0.2395], ["C", 0.8333, 0.5, 0.2395], ["C", 0.0, 0.8333, 0.2395], ["C", 0.0, 0.3333, 0.2395], ["H", 0.1667, 0.6667, 0.2635], ["H", 0.3333, 0.0, 0.2635], ["H", 0.1667, 0.1667, 0.2635], ["H", 0.3333, 0.5, 0.2635], ["H", 0.5, 0.8333, 0.2635], ["H", 0.5, 0.3333, 0.2635], ["H", 0.6667, 0.6667, 0.2635], ["H", 0.8333, 0.0, 0.2635], ["H", 0.6667, 0.1667, 0.2635], ["H", 0.8333, 0.5, 0.2635], ["H", 0.0, 0.8333, 0.2635], ["H", 0.0, 0.3333, 0.2635], ["N", 0.1101, 0.5528, 0.7721], ["O", 0.21, 0.3395, 0.7484], ["Ge", 0.7206, 0.7139, 0.7518], ["O", 0.8321, 0.6699, 0.9619], ["O", 0.6858, 0.6733, 0.7137], ["Ge", 0.1594, 0.0452, 0.7487], ["O", 0.4893, 0.5012, 0.961], ["Hf", 0.4281, 0.0942, 0.7922], ["O", 0.6675, 0.3715, 0.8569], ["N", 0.9569, 0.5955, 0.8288], ["O", 0.6535, 0.2478, 0.7946], ["O", 0.2126, 0.7165, 0.7052], ["O", 0.3794, 0.4881, 0.7024], ["O", 0.8384, 0.1641, 0.6491], ["Ge", 0.8563, 0.0535, 0.7479], ["O", 0.2036, 0.4341, 0.9089], ["O", 0.6742, 0.8368, 0.6506], ["O", 0.6324, 0.356, 0.702], ["N", 0.3594, 0.8759, 0.7992], ["O", 0.7658, 0.8465, 0.9075], ["Hf", 0.6841, 0.2718, 0.7414], ["O", 0.2266, 0.1629, 0.9132], ["Hf", 0.2705, 0.0076, 0.9328], ["O", 0.7785, 0.7316, 0.8171], ["N", 0.8279, 0.1645, 0.9577], ["O", 0.4355, 0.4009, 0.8167], ["Ge", 0.8843, 0.6652, 0.8038], ["N", 0.876, 0.6911, 0.7642], ["Hf", 0.567, 0.6269, 0.8205], ["Hf", 0.4483, 0.3201, 0.8597], ["N", 0.6312, 0.0394, 0.843], ["Hf", 0.6278, 0.6163, 0.9041], ["O", 0.4713, 0.1477, 0.9095], ["O", 0.062, 0.5959, 0.9001], ["O", 0.6834, 0.3404, 0.6475], ["Ge", 0.3041, 0.7043, 0.7798], ["O", 0.8636, 0.3175, 0.8425], ["Hf", 0.5239, 0.1874, 0.6746], ["O", 0.5219, 0.3148, 0.7556], ["O", 0.503, 0.0602, 0.7521], ["O", 0.3298, 0.1789, 0.9635], ["Hf", 0.7537, 0.9753, 0.871], ["Hf", 0.664, 0.1956, 0.9329], ["O", 0.634, 0.1166, 0.7044], ["O", 0.3217, 0.6717, 0.6507], ["O", 0.1764, 0.8904, 0.7458], ["Hf", 0.0663, 0.0456, 0.8849], ["O", 0.3961, 0.7421, 0.7468], ["Ge", 0.0589, 0.3783, 0.749], ["Ge", 0.1977, 0.0218, 0.6723], ["O", 0.0906, 0.8884, 0.9046], ["N", 0.6309, 0.012, 0.9055], ["Hf", 0.8239, 0.5179, 0.6803], ["Hf", 0.4156, 0.9009, 0.7205], ["Hf", 0.8727, 0.4891, 0.8738], ["Hf", 0.5405, 0.655, 0.6836], ["O", 0.6704, 0.8587, 0.962], ["Hf", 0.0272, 0.6704, 0.7363], ["O", 0.8636, 0.0389, 0.7087], ["Hf", 0.0931, 0.1316, 0.8159], ["Hf", 0.3136, 0.3506, 0.9367], ["Ge", 0.666, 0.2241, 0.8337], ["O", 0.3985, 0.6603, 0.8076], ["Hf", 0.0167, 0.3656, 0.9349], ["N", 0.937, 0.017, 0.847], ["O", 0.3332, 0.8541, 0.9123], ["O", 0.535, 0.0264, 0.6494], ["O", 0.0351, 0.9968, 0.6527], ["O", 0.4643, 0.6796, 0.9062], ["O", 0.3378, 0.0111, 0.6948], ["N", 0.3434, 0.1741, 0.6521], ["O", 0.9621, 0.7071, 0.699], ["O", 0.0978, 0.3059, 0.8052], ["Ge", 0.4751, 0.8575, 0.8278], ["N", 0.1465, 0.3265, 0.9626], ["O", 0.1796, 0.8416, 0.6503], ["O", 0.6607, 0.3284, 0.9632], ["O", 0.4988, 0.0111, 0.9622], ["O", 0.1756, 0.5226, 0.8506], ["O", 0.9383, 0.1112, 0.9067], ["O", 0.1697, 0.3312, 0.6515], ["O", 0.5322, 0.8373, 0.6961], ["O", 0.3565, 0.8078, 0.8592], ["O", 0.1683, 0.1108, 0.7093], ["O", 0.5104, 0.5248, 0.649], ["Hf", 0.9926, 0.6854, 0.9362], ["O", 0.598, 0.8006, 0.8451], ["Hf", 0.7186, 0.0154, 0.6786], ["Hf", 0.4686, 0.0094, 0.8784], ["N", 0.4515, 0.1378, 0.8404], ["O", 0.83, 0.3318, 0.9064], ["O", 0.4732, 0.4022, 0.9037], ["O", 0.8114, 0.6002, 0.9009], ["O", 0.0702, 0.3941, 0.7092], ["Hf", 0.04, 0.451, 0.8184], ["Ge", 0.1677, 0.6739, 0.6677], ["Ge", 0.841, 0.0052, 0.9406], ["O", 0.3472, 0.6871, 0.9636], ["O", 0.5794, 0.5591, 0.8616], ["O", 0.2223, 0.1849, 0.8531], ["O", 0.0013, 0.0374, 0.7655], ["N", 0.0024, 0.517, 0.9596], ["N", 0.9994, 0.5264, 0.6538], ["Hf", 0.2576, 0.6274, 0.888], ["O", 0.8071, 0.643, 0.6492], ["N", 0.8706, 0.2274, 0.7563], ["O", 0.5639, 0.5896, 0.7727], ["O", 0.9761, 0.9915, 0.9616], ["Hf", 0.4911, 0.8354, 0.936], ["Hf", 0.3931, 0.3738, 0.7712], ["Hf", 0.1949, 0.3219, 0.6951], ["N", 0.1558, 0.8436, 0.9617], ["N", 0.2614, 0.14, 0.7828], ["O", 0.871, 0.4609, 0.728], ["O", 0.7185, 0.8785, 0.7596]]}, "structure_after_r2scan": {"lattice_angstrom": [[9.228, 5.328, 0.0], [-9.228, 5.328, 0.0], [0.0, 0.0, 44.684]], "sites_fractional": [["Si", 0.9977, 0.4996, 0.6146], ["Si", 0.169, 0.8331, 0.6122], ["Si", 0.0088, 0.9979, 0.6156], ["Si", 0.1681, 0.3323, 0.6146], ["Si", 0.3335, 0.665, 0.613], ["Si", 0.3359, 0.1693, 0.6142], ["Si", 0.5027, 0.502, 0.6128], ["Si", 0.6702, 0.8308, 0.6132], ["Si", 0.5072, 0.0018, 0.6129], ["Si", 0.6707, 0.3333, 0.6108], ["Si", 0.829, 0.6612, 0.6134], ["Si", 0.8375, 0.1664, 0.6133], ["C", 0.1673, 0.6657, 0.5996], ["C", 0.3368, 0.0008, 0.5999], ["C", 0.1685, 0.1662, 0.6], ["C", 0.3336, 0.4992, 0.5996], ["C", 0.5021, 0.8321, 0.5999], ["C", 0.5019, 0.3338, 0.5994], ["C", 0.6681, 0.6668, 0.5984], ["C", 0.8393, 0.9985, 0.6007], ["C", 0.671, 0.1665, 0.5982], ["C", 0.8352, 0.4998, 0.5984], ["C", 0.0004, 0.83, 0.6002], ["C", 0.0025, 0.3348, 0.6003], ["Si", 0.1663, 0.6661, 0.557], ["Si", 0.334, 0.0003, 0.5572], ["Si", 0.1666, 0.1664, 0.5575], ["Si", 0.3331, 0.4997, 0.5572], ["Si", 0.5003, 0.8329, 0.5572], ["Si", 0.4997, 0.3332, 0.557], ["Si", 0.6669, 0.6668, 0.5567], ["Si", 0.8351, 0.9996, 0.5576], ["Si", 0.6676, 0.1665, 0.5565], ["Si", 0.834, 0.5, 0.5567], ["Si", 0.9995, 0.8328, 0.5573], ["Si", 0.0004, 0.3338, 0.5576], ["C", 0.1667, 0.5, 0.543], ["C", 0.3333, 0.8333, 0.543], ["C", 0.1667, 1.0, 0.543], ["C", 0.3333, 0.3333, 0.543], ["C", 0.5, 0.6667, 0.543], ["C", 0.5, 0.1667, 0.543], ["C", 0.6667, 0.5, 0.543], ["C", 0.8333, 0.8333, 0.543], ["C", 0.6667, 1.0, 0.543], ["C", 0.8333, 0.3333, 0.543], ["C", 0.0, 0.6667, 0.543], ["C", 0.0, 0.1667, 0.543], ["Si", 0.1667, 0.5, 0.5006], ["Si", 0.3333, 0.8333, 0.5006], ["Si", 0.1667, 1.0, 0.5006], ["Si", 0.3333, 0.3333, 0.5006], ["Si", 0.5, 0.6667, 0.5006], ["Si", 0.5, 0.1667, 0.5006], ["Si", 0.6667, 0.5, 0.5006], ["Si", 0.8333, 0.8333, 0.5006], ["Si", 0.6667, 1.0, 0.5006], ["Si", 0.8333, 0.3333, 0.5006], ["Si", 0.0, 0.6667, 0.5006], ["Si", 0.0, 0.1667, 0.5006], ["C", 0.1667, 0.6667, 0.4865], ["C", 0.3333, 0.0, 0.4865], ["C", 0.1667, 0.1667, 0.4865], ["C", 0.3333, 0.5, 0.4865], ["C", 0.5, 0.8333, 0.4865], ["C", 0.5, 0.3333, 0.4865], ["C", 0.6667, 0.6667, 0.4865], ["C", 0.8333, 0.0, 0.4865], ["C", 0.6667, 0.1667, 0.4865], ["C", 0.8333, 0.5, 0.4865], ["C", 0.0, 0.8333, 0.4865], ["C", 0.0, 0.3333, 0.4865], ["Si", 0.1667, 0.6667, 0.4442], ["Si", 0.3333, 0.0, 0.4442], ["Si", 0.1667, 0.1667, 0.4442], ["Si", 0.3333, 0.5, 0.4442], ["Si", 0.5, 0.8333, 0.4442], ["Si", 0.5, 0.3333, 0.4442], ["Si", 0.6667, 0.6667, 0.4442], ["Si", 0.8333, 0.0, 0.4442], ["Si", 0.6667, 0.1667, 0.4442], ["Si", 0.8333, 0.5, 0.4442], ["Si", 0.0, 0.8333, 0.4442], ["Si", 0.0, 0.3333, 0.4442], ["C", 1.0, 0.5, 0.4303], ["C", 0.1667, 0.8333, 0.4303], ["C", 0.0, 0.0, 0.4303], ["C", 0.1667, 0.3333, 0.4303], ["C", 0.3333, 0.6667, 0.4303], ["C", 0.3333, 0.1667, 0.4303], ["C", 0.5, 0.5, 0.4303], ["C", 0.6667, 0.8333, 0.4303], ["C", 0.5, 1.0, 0.4303], ["C", 0.6667, 0.3333, 0.4303], ["C", 0.8333, 0.6667, 0.4303], ["C", 0.8333, 0.1667, 0.4303], ["Si", 1.0, 0.5, 0.3879], ["Si", 0.1667, 0.8333, 0.3879], ["Si", 0.0, 0.0, 0.3879], ["Si", 0.1667, 0.3333, 0.3879], ["Si", 0.3333, 0.6667, 0.3879], ["Si", 0.3333, 0.1667, 0.3879], ["Si", 0.5, 0.5, 0.3879], ["Si", 0.6667, 0.8333, 0.3879], ["Si", 0.5, 1.0, 0.3879], ["Si", 0.6667, 0.3333, 0.3879], ["Si", 0.8333, 0.6667, 0.3879], ["Si", 0.8333, 0.1667, 0.3879], ["C", 0.1667, 0.6667, 0.3738], ["C", 0.3333, 0.0, 0.3738], ["C", 0.1667, 0.1667, 0.3738], ["C", 0.3333, 0.5, 0.3738], ["C", 0.5, 0.8333, 0.3738], ["C", 0.5, 0.3333, 0.3738], ["C", 0.6667, 0.6667, 0.3738], ["C", 0.8333, 0.0, 0.3738], ["C", 0.6667, 0.1667, 0.3738], ["C", 0.8333, 0.5, 0.3738], ["C", 0.0, 0.8333, 0.3738], ["C", 0.0, 0.3333, 0.3738], ["H", 0.1667, 0.6667, 0.3498], ["H", 0.3333, 0.0, 0.3498], ["H", 0.1667, 0.1667, 0.3498], ["H", 0.3333, 0.5, 0.3498], ["H", 0.5, 0.8333, 0.3498], ["H", 0.5, 0.3333, 0.3498], ["H", 0.6667, 0.6667, 0.3498], ["H", 0.8333, 0.0, 0.3498], ["H", 0.6667, 0.1667, 0.3498], ["H", 0.8333, 0.5, 0.3498], ["H", 0.0, 0.8333, 0.3498], ["H", 0.0, 0.3333, 0.3498], ["Si", 0.9981, 0.5031, 0.9998], ["Si", 0.1624, 0.8318, 0.9999], ["Si", 0.9981, 0.9982, 0.001], ["Si", 0.1598, 0.3309, 0.0003], ["Si", 0.3306, 0.6657, 0.0003], ["Si", 0.3313, 0.1671, 0.0007], ["Si", 0.4941, 0.4975, 0.998], ["Si", 0.6675, 0.8365, 0.0003], ["Si", 0.4974, 0.0008, 0.9998], ["Si", 0.664, 0.3331, 0.9993], ["Si", 0.8297, 0.6657, 0.9991], ["Si", 0.8319, 0.1705, 0.9999], ["C", 0.1658, 0.6675, 0.0143], ["C", 0.3316, 0.9999, 0.0137], ["C", 0.1642, 0.1652, 0.0144], ["C", 0.3303, 0.4986, 0.0137], ["C", 0.5, 0.835, 0.0135], ["C", 0.4985, 0.3345, 0.0135], ["C", 0.6625, 0.6665, 0.0122], ["C", 0.8323, 0.0024, 0.0139], ["C", 0.6642, 0.1664, 0.0137], ["C", 0.8295, 0.5001, 0.0138], ["C", 0.9958, 0.8316, 0.0143], ["C", 0.9959, 0.3347, 0.0144], ["Si", 0.1663, 0.6665, 0.0562], ["Si", 0.3331, 0.9998, 0.0562], ["Si", 0.1663, 0.1662, 0.0564], ["Si", 0.3327, 0.4995, 0.056], ["Si", 0.5003, 0.8338, 0.0562], ["Si", 0.4998, 0.3338, 0.0559], ["Si", 0.6656, 0.6663, 0.0557], ["Si", 0.8331, 0.0006, 0.0564], ["Si", 0.6664, 0.1667, 0.0562], ["Si", 0.8326, 0.4999, 0.056], ["Si", 0.9992, 0.8327, 0.0563], ["Si", 0.999, 0.3337, 0.0563], ["C", 0.1667, 0.5, 0.0703], ["C", 0.3333, 0.8333, 0.0703], ["C", 0.1667, 1.0, 0.0703], ["C", 0.3333, 0.3333, 0.0703], ["C", 0.5, 0.6667, 0.0703], ["C", 0.5, 0.1667, 0.0703], ["C", 0.6667, 0.5, 0.0703], ["C", 0.8333, 0.8333, 0.0703], ["C", 0.6667, 1.0, 0.0703], ["C", 0.8333, 0.3333, 0.0703], ["C", 0.0, 0.6667, 0.0703], ["C", 0.0, 0.1667, 0.0703], ["Si", 0.1667, 0.5, 0.1127], ["Si", 0.3333, 0.8333, 0.1127], ["Si", 0.1667, 1.0, 0.1127], ["Si", 0.3333, 0.3333, 0.1127], ["Si", 0.5, 0.6667, 0.1127], ["Si", 0.5, 0.1667, 0.1127], ["Si", 0.6667, 0.5, 0.1127], ["Si", 0.8333, 0.8333, 0.1127], ["Si", 0.6667, 1.0, 0.1127], ["Si", 0.8333, 0.3333, 0.1127], ["Si", 0.0, 0.6667, 0.1127], ["Si", 0.0, 0.1667, 0.1127], ["C", 0.1667, 0.6667, 0.1268], ["C", 0.3333, 0.0, 0.1268], ["C", 0.1667, 0.1667, 0.1268], ["C", 0.3333, 0.5, 0.1268], ["C", 0.5, 0.8333, 0.1268], ["C", 0.5, 0.3333, 0.1268], ["C", 0.6667, 0.6667, 0.1268], ["C", 0.8333, 0.0, 0.1268], ["C", 0.6667, 0.1667, 0.1268], ["C", 0.8333, 0.5, 0.1268], ["C", 0.0, 0.8333, 0.1268], ["C", 0.0, 0.3333, 0.1268], ["Si", 0.1667, 0.6667, 0.1691], ["Si", 0.3333, 0.0, 0.1691], ["Si", 0.1667, 0.1667, 0.1691], ["Si", 0.3333, 0.5, 0.1691], ["Si", 0.5, 0.8333, 0.1691], ["Si", 0.5, 0.3333, 0.1691], ["Si", 0.6667, 0.6667, 0.1691], ["Si", 0.8333, 0.0, 0.1691], ["Si", 0.6667, 0.1667, 0.1691], ["Si", 0.8333, 0.5, 0.1691], ["Si", 0.0, 0.8333, 0.1691], ["Si", 0.0, 0.3333, 0.1691], ["C", 1.0, 0.5, 0.183], ["C", 0.1667, 0.8333, 0.183], ["C", 0.0, 0.0, 0.183], ["C", 0.1667, 0.3333, 0.183], ["C", 0.3333, 0.6667, 0.183], ["C", 0.3333, 0.1667, 0.183], ["C", 0.5, 0.5, 0.183], ["C", 0.6667, 0.8333, 0.183], ["C", 0.5, 1.0, 0.183], ["C", 0.6667, 0.3333, 0.183], ["C", 0.8333, 0.6667, 0.183], ["C", 0.8333, 0.1667, 0.183], ["Si", 1.0, 0.5, 0.2254], ["Si", 0.1667, 0.8333, 0.2254], ["Si", 0.0, 0.0, 0.2254], ["Si", 0.1667, 0.3333, 0.2254], ["Si", 0.3333, 0.6667, 0.2254], ["Si", 0.3333, 0.1667, 0.2254], ["Si", 0.5, 0.5, 0.2254], ["Si", 0.6667, 0.8333, 0.2254], ["Si", 0.5, 1.0, 0.2254], ["Si", 0.6667, 0.3333, 0.2254], ["Si", 0.8333, 0.6667, 0.2254], ["Si", 0.8333, 0.1667, 0.2254], ["C", 0.1667, 0.6667, 0.2395], ["C", 0.3333, 0.0, 0.2395], ["C", 0.1667, 0.1667, 0.2395], ["C", 0.3333, 0.5, 0.2395], ["C", 0.5, 0.8333, 0.2395], ["C", 0.5, 0.3333, 0.2395], ["C", 0.6667, 0.6667, 0.2395], ["C", 0.8333, 0.0, 0.2395], ["C", 0.6667, 0.1667, 0.2395], ["C", 0.8333, 0.5, 0.2395], ["C", 0.0, 0.8333, 0.2395], ["C", 0.0, 0.3333, 0.2395], ["H", 0.1667, 0.6667, 0.2635], ["H", 0.3333, 0.0, 0.2635], ["H", 0.1667, 0.1667, 0.2635], ["H", 0.3333, 0.5, 0.2635], ["H", 0.5, 0.8333, 0.2635], ["H", 0.5, 0.3333, 0.2635], ["H", 0.6667, 0.6667, 0.2635], ["H", 0.8333, 0.0, 0.2635], ["H", 0.6667, 0.1667, 0.2635], ["H", 0.8333, 0.5, 0.2635], ["H", 0.0, 0.8333, 0.2635], ["H", 0.0, 0.3333, 0.2635], ["N", 0.1007, 0.526, 0.7705], ["O", 0.1979, 0.3125, 0.7477], ["Ge", 0.7136, 0.6906, 0.7505], ["O", 0.8291, 0.6636, 0.9624], ["O", 0.6798, 0.6535, 0.7121], ["Ge", 0.1497, 0.0181, 0.7481], ["O", 0.4803, 0.4836, 0.9611], ["Hf", 0.4218, 0.0701, 0.7904], ["O", 0.6645, 0.3392, 0.8592], ["N", 0.9448, 0.5697, 0.8271], ["O", 0.6476, 0.2291, 0.7936], ["O", 0.2061, 0.697, 0.7047], ["O", 0.3738, 0.4683, 0.7024], ["O", 0.8353, 0.157, 0.6496], ["Ge", 0.8473, 0.0275, 0.7478], ["O", 0.1983, 0.4183, 0.9088], ["O", 0.6686, 0.8268, 0.6504], ["O", 0.6302, 0.345, 0.7028], ["N", 0.3544, 0.8455, 0.7986], ["O", 0.747, 0.7884, 0.892], ["Hf", 0.6797, 0.2497, 0.7413], ["O", 0.2045, 0.1348, 0.9153], ["Hf", 0.268, 0.9931, 0.9333], ["O", 0.7623, 0.7021, 0.8155], ["N", 0.8313, 0.1689, 0.9593], ["O", 0.427, 0.3666, 0.8144], ["Ge", 0.8699, 0.6374, 0.8024], ["N", 0.8677, 0.6681, 0.7629], ["Hf", 0.5496, 0.5957, 0.8178], ["Hf", 0.4423, 0.2932, 0.8577], ["N", 0.6254, 0.0192, 0.8435], ["Hf", 0.6213, 0.5836, 0.9007], ["O", 0.4663, 0.1281, 0.9087], ["O", 0.0582, 0.5735, 0.9043], ["O", 0.6767, 0.3328, 0.6477], ["Ge", 0.295, 0.6709, 0.7791], ["O", 0.8565, 0.2916, 0.8398], ["Hf", 0.5217, 0.1777, 0.675], ["O", 0.5037, 0.2741, 0.7548], ["O", 0.508, 0.0314, 0.7528], ["O", 0.3284, 0.1676, 0.9636], ["Hf", 0.7474, 0.9481, 0.8695], ["Hf", 0.6599, 0.1824, 0.9322], ["O", 0.632, 0.1059, 0.7042], ["O", 0.3194, 0.6637, 0.6506], ["O", 0.1746, 0.8666, 0.7466], ["Hf", 0.0565, 0.0143, 0.8852], ["O", 0.3871, 0.7163, 0.746], ["Ge", 0.0478, 0.3535, 0.7471], ["Ge", 0.1954, 0.0061, 0.6722], ["O", 0.0888, 0.8627, 0.9044], ["N", 0.6272, 0.9922, 0.9054], ["Hf", 0.8155, 0.5097, 0.6796], ["Hf", 0.4085, 0.8799, 0.7208], ["Hf", 0.8813, 0.4645, 0.8729], ["Hf", 0.531, 0.64, 0.6832], ["O", 0.6816, 0.8593, 0.9611], ["Hf", 0.0219, 0.6461, 0.7363], ["O", 0.8529, 0.016, 0.7086], ["Hf", 0.0923, 0.109, 0.8164], ["Hf", 0.3071, 0.3337, 0.9362], ["Ge", 0.6594, 0.2018, 0.8327], ["O", 0.3596, 0.5945, 0.806], ["Hf", 0.0193, 0.3717, 0.9359], ["N", 0.9357, 0.003, 0.8468], ["O", 0.3305, 0.8324, 0.9124], ["O", 0.533, 0.0189, 0.6495], ["O", 0.0358, 0.9916, 0.6528], ["O", 0.46, 0.6564, 0.9072], ["O", 0.3368, 0.9971, 0.6952], ["N", 0.3394, 0.1651, 0.6531], ["O", 0.9576, 0.6901, 0.6997], ["O", 0.1037, 0.2874, 0.8075], ["Ge", 0.476, 0.8464, 0.8267], ["N", 0.1452, 0.3213, 0.9627], ["O", 0.1756, 0.8324, 0.6507], ["O", 0.6602, 0.3166, 0.9628], ["O", 0.498, 0.0009, 0.9618], ["O", 0.1257, 0.4984, 0.855], ["O", 0.9133, 0.0556, 0.9082], ["O", 0.1693, 0.3276, 0.651], ["O", 0.5281, 0.8239, 0.6961], ["O", 0.357, 0.7829, 0.8587], ["O", 0.1602, 0.0865, 0.7091], ["O", 0.5067, 0.5143, 0.6488], ["Hf", 0.9855, 0.6728, 0.9366], ["O", 0.5881, 0.777, 0.8394], ["Hf", 0.7137, 0.0036, 0.678], ["Hf", 0.4638, 0.986, 0.8785], ["N", 0.4457, 0.1117, 0.8383], ["O", 0.8348, 0.3082, 0.9062], ["O", 0.4509, 0.371, 0.9011], ["O", 0.8042, 0.5629, 0.9008], ["O", 0.0619, 0.3671, 0.7076], ["Hf", 0.0336, 0.4263, 0.8167], ["Ge", 0.1634, 0.6612, 0.6672], ["Ge", 0.8537, 0.0199, 0.946], ["O", 0.347, 0.6785, 0.9641], ["O", 0.5634, 0.5251, 0.8584], ["O", 0.2183, 0.1527, 0.8542], ["O", 0.9916, 0.0084, 0.7648], ["N", 0.9979, 0.5124, 0.9615], ["N", 0.9938, 0.5188, 0.6536], ["Hf", 0.2524, 0.6119, 0.889], ["O", 0.8042, 0.6387, 0.6493], ["N", 0.8646, 0.2024, 0.7573], ["O", 0.5561, 0.5591, 0.7705], ["O", 0.982, 0.9901, 0.9638], ["Hf", 0.4924, 0.8176, 0.9355], ["Hf", 0.3808, 0.3446, 0.7697], ["Hf", 0.1907, 0.3002, 0.6936], ["N", 0.1505, 0.8327, 0.962], ["N", 0.2521, 0.1116, 0.7821], ["O", 0.8686, 0.4367, 0.7288], ["O", 0.7084, 0.8521, 0.7594]]}, "definitions": "The barrier for holes is the channel's valence edge less the insulator's, and that for electrons is the insulator's conduction edge less the channel's. By our own rule, the glass's valence edge passes over one filled level for every 20 anions, which in oxides usually puts it 0.2 to 0.7 eV under the highest, and with nitrogen can put it further. Its conduction edge passes over up to as many empty levels that are spread over fewer than ten atoms.", "run_times": ["r²SCAN and HSE06 on the channel's crystal (8 atoms): 8 s on 16 vCPUs (Intel Xeon).", "melt, quench and vibrations of the glass with PET-MAD, 6 runs (104 atoms): 979 to 2,378 s each on 4 vCPUs (AMD EPYC, Intel Xeon).", "r²SCAN relaxation of the glass in the DFT code, 6 runs (104 atoms): 455 to 1,725 s each on 16 vCPUs (Intel Xeon).", "levels of the glass in the DFT code, once with HSE06 and twice with dielectric-dependent PBE0, 6 runs (104 atoms): 422 to 875 s each on 16 vCPUs (AMD EPYC, Intel Xeon).", "melt and quench of the insulator on the channel with PET-MAD, 10 runs (283 atoms): 790 to 2,731 s each on 16 vCPUs (AMD EPYC, Intel Xeon).", "r²SCAN relaxation of the stack in the DFT code, 10 runs (379 atoms): 293 to 1,492 s each on 16 vCPUs (Intel Xeon)."]}